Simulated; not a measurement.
{"formula": "K3Re2NCl10", "space_group": "I4/mmm", "property": "refractive index and optical absorption", "method": {"name": "r²SCAN+rVV10 by independent particles, moved to HSE06's gap, without excitons, local fields, phonons or spin–orbit coupling", "program": "dft", "known_error": "We have no test on magnets, and in our tests on 54 other crystals with direct gaps over 1.2 eV, it missed the refractive index measured below the gap by 3% on average."}, "notes": ["In a magnet one shift for all transitions is crude, and those within an ion's own shell, which colour many such crystals, are missing. If p, d or f levels of Re form a band edge, spin–orbit coupling mixes them, which can brighten a weak or forbidden transition, though not one that parity forbids, and can shrink the spread between polarisations.", "Spin–orbit coupling, which is left out, may change the gap and this spectrum.", "The onsets share the error of HSE06's gap. In our one test on a magnet of a 4d or 5d metal HSE06's gap was about 2 eV wider than the measured one, and in 44 magnetic insulators of 3d metals it missed by 0.7 eV on average.", "The remaining notes are on the crystal's structure and ground state.", "Without a U, the gap in r²SCAN+rVV10 of a compound with moments on an open d shell can be several times too narrow.", "With spin–orbit coupling a gap in r²SCAN+rVV10 is usually too narrow, so it needn't be nearer the real one than the gap without.", "The magnetic orders were compared without spin–orbit coupling, which is strong on Re, and can change which is lowest.", "r²SCAN+rVV10 can choose the wrong magnetic order, or give one to a crystal that really has none."], "caution": "Some of these results are doubtful; see the notes after them.", "structure": {"cell": {"a": 6.912, "c": 17.307}, "sites": [["K", "2a", 0, 0, 0], ["K", "4d", 0, 0.5, 0.25], ["Re", "4e", 0, 0, 0.3964], ["N", "2b", 0, 0, 0.5], ["Cl", "4e", 0, 0, 0.2546], ["Cl", "16m", 0.2402, 0.2402, 0.3872]], "relaxed_in": "r²SCAN+rVV10", "starting_structure": "a calculated one, made by putting other elements into a structure from the Materials Project or the Crystallography Open Database and relaxing it with the learned potential PET-OMat"}, "values": {"refractive_index_at_long_wavelengths": 1.98, "electronic_permittivity": 3.94, "refractive_index_at_589_nm": 2.12, "refractive_index_at_589_nm_by_polarisation": {"across c": 2.03, "along c": 2.3}, "birefringence_at_long_wavelengths": 0.196, "birefringence_at_589_nm": 0.274, "abbe_number": null, "onset_of_direct_absorption_at_1_per_μm_eV": 2.43, "onset_above_band_gap_eV": 0.37, "onset_of_direct_absorption_at_10_per_μm_eV": 2.48, "direct_absorption_at_589_nm_per_μm": 0, "efficiency_of_an_ideal_solar_cell_0.5_μm_thick_by_direct_absorption_percent": 7.1}, "ground_state": {"method": "r²SCAN+rVV10", "program": "dft", "energy_above_hull_meV_per_atom": 2, "magnetic_order": "antiferromagnetic"}, "notes_on_the_results": {"notes": ["Every transition is moved up by 1.03 eV, which makes the least direct gap 2.18 eV, as in HSE06. The band gap in HSE06 is 2.06 eV, and without phonons nothing is absorbed between the two.", "The transition across r²SCAN+rVV10's least direct gap is forbidden or nearly so: its Kane energy 2|p|²/m is under 0.01 eV. The first transition at that point whose mean Kane energy is 1 eV or more lies 1.77 eV higher.", "Some polarisation reaches 1 per μm at 2.42 eV, and each has done so by 2.86 eV. But they don't all reach it at once until 3.32 eV. By axis, it is first reached at 2.44 eV across c and 2.42 eV along c.", "Up to 9 eV, the mean ε₂, smoothed by 0.1 eV, has 6 peaks, of which the lowest in energy and the most prominent are 0.48 at 2.5 eV, 7.4 at 4.0 eV, 3.0 at 6.9 eV and 2.8 at 7.8 eV.", "The mean index doesn't rise from 656 nm to 486, where it is 2.08 and 2.04, so it has no Abbe number.", "Sunlight (AM1.5G) offers 13.3 mA/cm² above the band gap of 2.06 eV, of which a film 500 nm thick on a mirror, with no reflection at its front, absorbs 4.5 by direct transitions. With only the radiative loss of a perfect absorber with that gap, a film's efficiency would be 7.1%.", "The order of its spins splits polarisations that the given structure makes alike, so the spread of the onsets is unsure, and the birefringence may owe something to that order.", "The remaining notes are on the crystal's structure and ground state.", "The ground state's band edges weren't searched for again with spin–orbit coupling, so its gap with that may be too wide."]}, "run_times": {"this_property": ["HSE06 single point with band energies (32 atoms, 8 k-points, bands at 5 k-points, spin-polarised): 91 s on 32 vCPUs (Intel Xeon).", "r²SCAN+rVV10 single point with independent-particle optics (32 atoms, 64 k-points, 32-point k-mesh for the optics, 301 bands, k·p interpolation between the k-points, spin-polarised): 3.5 min on 16 vCPUs (Intel Xeon).", "r²SCAN+rVV10 single point with independent-particle optics (32 atoms, 64 k-points, 1 k-point for the optics, 68 empty bands, spin-polarised): 73 s on 16 vCPUs (Intel Xeon).", "Together these used 2.1 vCPU-hours."]}}